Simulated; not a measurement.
{"formula": "CdHF", "space_group": "Fmmm", "property": "effective masses", "method": {"name": "r²SCAN+rVV10 without spin–orbit coupling or phonons, as the bare bands' conductivity masses, averaged over each edge's carriers at 300 K", "program": "The DFT code and BoltzTraP2 26.3.1"}, "notes": ["A carrier's mass is the harmonic mean over directions.", "The distance to the next band is the least at one k-point, among the states within 0.1 eV of the edge.", "Coordinates of k are in the reciprocal axes of the conventional cell."], "caution": "Some of these results are doubtful; see the notes after them.", "structure": {"cell": {"a": 5.7, "b": 5.73, "c": 10.134}, "sites": [["Cd", "8i", 0, 0, 0.1297], ["H", "8g", 0.4339, 0, 0], ["F", "8f", 0.25, 0.25, 0.25]], "relaxed_in": "r²SCAN+rVV10", "starting_structure": "a calculated one from the Alexandria database"}, "values": {"electron_mass_mₑ": 0.19, "electron_masses_by_direction_mₑ": {"along c": 0.087, "along b": 0.5, "along a": 0.51}, "electron_density_of_states_mass_mₑ": 0.26, "effective_density_of_conduction_states_at_300_K_per_cm3": 3.4e+18, "conduction_bottom_at": "zone-boundary point k = (0, 0, 1)", "distance_to_the_next_conduction_band_eV": 4.75, "hole_mass_mₑ": 0.28, "hole_masses_by_direction_mₑ": {"along c": 0.12, "along a": 0.77, "along b": 1.4}, "hole_density_of_states_mass_mₑ": 0.46, "effective_density_of_valence_states_at_300_K_per_cm3": 7.7e+18, "valence_top_at": "zone-boundary point k = (0, 0, 1)", "distance_to_the_next_valence_band_eV": "over 3"}, "ground_state": {"method": "r²SCAN+rVV10", "program": "dft", "energy_above_hull_meV_per_atom": 86, "magnetic_order": "none"}, "notes_on_the_results": {"notes": ["Holes, whose edge lies at the zone-boundary point k = (0, 0, 1): 0.12 mₑ along c, 0.77 along a and 1.43 along b, with a harmonic mean of 0.28. Their density-of-states mass, with all bands and valleys, is 0.46 mₑ. At the edge's own wavevector, the next band lies 4.18 eV lower. Among the states within 0.1 eV of the edge, that vertical distance falls to about 4.08 eV.", "The gap of these bands, 0.35 eV, is well under HSE06's with spin–orbit coupling, 0.96, so a light band's mass is probably too light.", "The remaining notes are on the crystal's structure and ground state.", "The crystal's relaxation began in space group P-1 with 6 atoms in the primitive cell, and ended within 0.03 Å of the higher symmetry of space group Fmmm.", "The crystal's strongest bonds, judged by their lengths, formed layers before its relaxation, and now form a three-dimensional network.", "In r²SCAN+rVV10, a gap as narrow as this crystal's is often half the real one, or less."], "on_the_method": {"known_error": "These bands' gap is far from HSE06's, which our tests don't cover, and a light band's mass can then be off by a factor of two or more."}}, "run_times": {"this_property": ["r²SCAN+rVV10 single point with band energies, 5 runs (6 atoms, 336 k-points): from 5 s to 8 s (both of those: bands at 320 k-points) on 16 vCPUs (Intel Xeon), summing to 32 s.", "BoltzTraP2, band interpolation and Boltzmann transport (6 atoms, 2 bands, 813 irreducible k-points): 23 s on 4 vCPUs (AMD EPYC).", "Together these used 10 vCPU-minutes."]}}